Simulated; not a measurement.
{"formula": "HgZnTe2", "space_group": "Cm", "property": "Raman spectrum", "method": {"name": "harmonic modes at Γ, from force constants by displacements in r²SCAN+rVV10, and Born charges and Raman tensors by perturbation theory in r²SCAN, with Placzek's formula for a powder's areas at 532 nm and 300 K, off resonance", "program": "The DFT code, with our own scripts for the modes, their symmetries and their areas", "known_error": "In our tests on 40 insulators, half of 110 measured Raman lines were met within 1.4%, and nine in ten within 7%."}, "notes": ["Strongest means of largest area. Widths aren't calculated, and a narrow line may stand taller.", "Only a few kinds of bond are examined in naming a mode's motion, so it may also stretch others.", "Stability away from Γ wasn't calculated.", "The values leave out spin–orbit coupling.", "The remaining notes are on the crystal's structure and ground state.", "The ground state's two gaps alone don't show whether spin–orbit coupling has inverted the bands.", "Without spin–orbit coupling, a narrow gap in r²SCAN+rVV10 of a compound of Sb, Te, Hg or Tl can be too wide as well as too narrow.", "With spin–orbit coupling a gap in r²SCAN+rVV10 is usually too narrow, unless the bands are inverted, so it needn't be nearer the real one than the gap without."], "caution": "Some of these results are doubtful; see the notes after them.", "values": {"lines_allowed_by_symmetry": 21, "strongest_line_cm-1": null, "strongest_line_percent_of_area": null, "strongest_line_efficiency_1e-9_per_cm_per_sr": null, "total_efficiency_1e-9_per_cm_per_sr": null, "lines": [{"frequency_cm-1": 18, "symmetry": "A″", "area_percent_of_strongest": null, "kinetic_energy_and_motion": "Hg 74%, Te 26%"}, {"frequency_cm-1": 25, "symmetry": "A′", "area_percent_of_strongest": null, "kinetic_energy_and_motion": "Hg 58%, Te 34%"}, {"frequency_cm-1": 31, "symmetry": "A″", "area_percent_of_strongest": null, "kinetic_energy_and_motion": "Te 41%, Hg 35%, Zn 24%"}, {"frequency_cm-1": 42, "symmetry": "A′", "area_percent_of_strongest": null, "kinetic_energy_and_motion": "Hg 63%, Te 26%"}, {"frequency_cm-1": 44, "symmetry": "A″", "area_percent_of_strongest": null, "kinetic_energy_and_motion": "Te 58%, Zn 41%"}, {"frequency_cm-1": 46, "symmetry": "A′", "area_percent_of_strongest": null, "kinetic_energy_and_motion": "Te 40%, Hg 32%, Zn 28%"}, {"frequency_cm-1": 93, "symmetry": "A′", "area_percent_of_strongest": null, "kinetic_energy_and_motion": "Hg 57%, Te 32%"}, {"frequency_cm-1": 104, "symmetry": "A′", "area_percent_of_strongest": null, "kinetic_energy_and_motion": "Te 46%, Hg 36%, Zn 18%"}, {"frequency_cm-1": 118, "symmetry": "A′", "area_percent_of_strongest": null, "kinetic_energy_and_motion": "Te 61%, Zn 22%, Hg 16%"}, {"frequency_cm-1": 122, "symmetry": "A″", "area_percent_of_strongest": null, "kinetic_energy_and_motion": "Te 71%, Hg 26%"}, {"frequency_cm-1": 127, "symmetry": "A″", "area_percent_of_strongest": null, "kinetic_energy_and_motion": "Te 75%, Hg 25%"}, {"frequency_cm-1": 127, "symmetry": "A′", "area_percent_of_strongest": null, "kinetic_energy_and_motion": "Te 73%, Hg 23%"}, {"frequency_cm-1": 131, "symmetry": "A′", "area_percent_of_strongest": null, "kinetic_energy_and_motion": "Te 86%"}, {"frequency_cm-1": 134, "symmetry": "A′", "area_percent_of_strongest": null, "kinetic_energy_and_motion": "Te 79%"}, {"frequency_cm-1": 145, "symmetry": "A′", "area_percent_of_strongest": null, "kinetic_energy_and_motion": "Te 89%"}, {"frequency_cm-1": 169, "symmetry": "A″", "area_percent_of_strongest": null, "kinetic_energy_and_motion": "Zn 59%, Te 41%; stretches Zn–Te"}, {"frequency_cm-1": 170, "symmetry": "A′", "area_percent_of_strongest": null, "kinetic_energy_and_motion": "Zn 74%, Te 26%; stretches Zn–Te"}, {"frequency_cm-1": 173, "symmetry": "A″", "area_percent_of_strongest": null, "kinetic_energy_and_motion": "Zn 61%, Te 39%; stretches Zn–Te"}, {"frequency_cm-1": 173, "symmetry": "A′", "area_percent_of_strongest": null, "kinetic_energy_and_motion": "Zn 70%, Te 30%; stretches Zn–Te"}, {"frequency_cm-1": 178, "symmetry": "A′", "area_percent_of_strongest": null, "kinetic_energy_and_motion": "Zn 61%, Te 39%; stretches Zn–Te"}, {"frequency_cm-1": 182, "symmetry": "A′", "area_percent_of_strongest": null, "kinetic_energy_and_motion": "Zn 58%, Te 42%; stretches Zn–Te"}], "optical_modes_by_where_symmetry_allows_them": {"Raman and infrared": "14A′ + 7A″"}, "mean_electronic_permittivity": 10.43}, "structure": {"cell": {"a": 14.747, "b": 4.436, "c": 7.739, "beta": 99.67}, "sites": [["Hg", "2a", 0, 0, 0], ["Hg", "2a", 0.2449, 0, 0.7335], ["Zn", "2a", 0.4938, 0, 0.4837], ["Zn", "2a", 0.7486, 0, 0.2426], ["Te", "2a", 0.194, 0, 0.0683], ["Te", "2a", 0.4384, 0, 0.7892], ["Te", "2a", 0.6747, 0, 0.5302], ["Te", "2a", 0.9301, 0, 0.3169]], "relaxed_in": "r²SCAN+rVV10", "starting_structure": "a calculated one from the Alexandria database"}, "ground_state": {"method": "r²SCAN+rVV10", "program": "dft", "energy_above_hull_meV_per_atom": 8, "magnetic_order": "none"}, "notes_on_the_results": {"notes": ["In r²SCAN+rVV10 the least direct gap is only 0.51 eV, under our limit of 0.7 eV, below which a response of third order depends strongly on the gap, and may not be converged. So the lines' areas are unsettled, and nothing that rests on them counts as a value.", "Its lines under 50 cm⁻¹ aren't counted among the strongest, in the shares or in the efficiencies. They lie close to the laser's own line, and their areas go nearly as the inverse square of an unsure frequency. As calculated, and in percent of the strongest line above 50 cm⁻¹, those areas are under 1 at 18, 107 at 25, 2024 at 31, 198 at 42, 12 at 44 and 612 at 46 cm⁻¹.", "By the unsettled areas, the line of largest area above 50 cm⁻¹, at 127 cm⁻¹ and of symmetry A′, has an efficiency of 542 × 10⁻⁹ per cm and steradian, and 15% of the area of all the transverse lines above 50 cm⁻¹. Together, they have 3509 × 10⁻⁹ per cm and steradian.", "The line at 118 cm⁻¹ is 100% as strong as the strongest, so a small error could make them change places.", "In the vibration at 127 cm⁻¹, with the largest move of an atom taken as 0.1 Å, the first-order changes of length include −0.01 to +0.04 Å for Zn–Te (2.63 to 2.66 Å long, and changing most at 2.65) and −0.14 to +0.08 Å for Hg–Te (2.81 to 2.82 Å long).", "For the three strongest lines above 50 cm⁻¹ by the unsettled areas, the sites with at least 15% of the kinetic energy are: Te2 (29%), Te4 (29%) and Hg1 (17%) in the A′ line at 127 cm⁻¹; Te3 (45%) in the A′ line at 118 cm⁻¹; Hg1 (31%) and Hg2 (26%) in the A′ line at 93 cm⁻¹. An element's sites are numbered in the structure's order.", "With a least direct gap of only 0.51 eV in r²SCAN+rVV10, the Raman strengths are rough, and in our test a gap of 1.2 eV gave ZnO the wrong strongest line. They grow fast as a gap narrows, so any error in the gap shows in them, and a laser of 2.33 eV that is near the real gap, or above it, gives other strengths, by resonance.", "The lowest frequency is too near zero to tell whether the crystal would distort, since for such a vibration a real one under 20 cm⁻¹ can't be told from an imaginary one.", "Polar modes are given at their transverse frequencies, with only the Raman area that is scattered within about 15 cm⁻¹ of those. Their longitudinal and oblique waves scatter at other frequencies, up to 193 cm⁻¹, and are left out of the lines, the total and the shares."]}, "run_times": {"this_property": ["r²SCAN+rVV10 finite-difference Γ-point phonons with their ground state (8 atoms, 160 k-points): 2.0 min on 16 vCPUs (AMD EPYC).", "r²SCAN DFPT permittivity and Born charges with their ground state (8 atoms, 160 k-points, further k-points of its own for the field's response): 2.3 min on 16 vCPUs (AMD EPYC).", "r²SCAN DFPT Raman tensors and χ⁽²⁾ with their ground state (8 atoms, 75 k-points, 1,008-point k-mesh for the density and further k-points of its own for the field's response): 36 min on 16 vCPUs (Intel Xeon).", "Together these used 11 vCPU-hours."]}}